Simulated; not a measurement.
{"formula": "Zr2TiPd4As4", "space_group": "Pm", "property": "band gap", "method": {"name": "HSE06, without phonons or spin–orbit coupling", "program": "dft", "known_error": "In our tests HSE06 closed several narrow gaps, of up to 0.3 eV, and an optical one of 0.75 eV. A zero can also be false where the real crystal has a lower symmetry."}, "structure": {"cell": {"a": 6.546, "b": 3.901, "c": 7.653, "beta": 90.15}, "sites": [["Zr", "1a", 0, 0, 0], ["Zr", "1b", 0.4309, 0.5, 0.4933], ["Ti", "1a", 0.509, 0, 0.868], ["Pd", "1a", 0.112, 0, 0.6219], ["Pd", "1a", 0.5986, 0, 0.2419], ["Pd", "1b", 0.3259, 0.5, 0.1221], ["Pd", "1b", 0.8171, 0.5, 0.7398], ["As", "1a", 0.1891, 0, 0.3062], ["As", "1a", 0.7114, 0, 0.5607], ["As", "1b", 0.23, 0.5, 0.8089], ["As", "1b", 0.7189, 0.5, 0.057]], "relaxed_in": "r²SCAN", "starting_structure": "a calculated one from the Open Quantum Materials Database"}, "values": {"band_gap_eV": 0.0}, "ground_state": {"method": "r²SCAN", "program": "dft", "energy_above_hull_meV_per_atom": 6, "band_gap_eV": 0.0, "magnetic_order": "none"}, "notes_on_the_results": {"notes": ["The valence and conduction bands overlap, by at least 0.50 eV."]}, "run_times": {"this_property": ["HSE06 single point with band energies (11 atoms, 72 k-points, bands at 9 k-points): 50 s on 16 vCPUs (AMD EPYC)."]}}